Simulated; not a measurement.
{"material": "amorphous Sm₀.₇Si₀.₃O₁.₆₅ on 4H-SiC", "family": "amorphous insulators on GaN and silicon carbide", "design": {"channel": "4H-SiC", "host": "Sm", "guest": "Si", "share": 0.3, "nitrogen": 0}, "what": "one cell of amorphous Sm₀.₇Si₀.₃O₁.₆₅", "formula": "Sm26O61Si11", "method": "Quenched from the melt with the learned potential PET-MAD, which also gave the vibrations, and relaxed with its cell in r²SCAN (our DFT code). The gap with vibrations is from one snapshot, so its difference from the gap at rest is noisy. A gap is at Γ. It passes over one filled level for every 20 anions, and up to as many empty ones that are spread over fewer than ten atoms. The optical permittivity is from r²SCAN in VASP.", "check_against_measurements": {"summary": "Barriers for holes were compared with 18 photoemission values from three groups, mostly of simple oxides on GaN. A change of insulator within one group's values was 0.63 eV off, against 1.03 eV for predicting no change, but among the metal oxides alone it was hardly better than predicting no change. Barriers for electrons failed the same check (1.6 eV off, no better than no change), and oxynitrides, the interface's own dipole and the other properties are unchecked.", "properties": {"barrier for holes": {"bar": "missed, with an error in a change of 0.63 eV, where 0.5 was allowed and predicting no change gives 1.03", "least_change_taken_as_resolved": "0.65 eV"}}, "failed": {"barrier for electrons": "an error in a change of 1.63 eV, against a bar of 0.50 and 1.60 for predicting no change"}}, "known_limit": "Against 12 measured cases on GaN and SiC, ten of this method's conduction edges were within about 0.8 eV, as often high as low. MgO's was about 3 eV too low, and that of an oxide of Al and Ti 1.5 eV too high. So a change in the barrier for electrons between insulators was no better than predicting none. Where our DFT code holds a lanthanide's 4f shell in the core, it uses pslibrary's PAW files with an added f projector. That projector was set by agreement with VASP, so a repeat in VASP isn't wholly independent.", "caveats": ["The learned potential treated Sm as Y. DFT has Sm with its 4f shell in the core, so the edges leave out any 4f levels.", "By our own rule, a cell is partly crystallised if its cations' strongest Bragg peak is over half a perfect crystal's. Glassy ones have 0.15 to 0.4 of it, and some lie between.", "The hybrid's gaps of these glasses can miss those of real films by about 2 eV either way. Silica's is 9.9 eV against a measured 8.9 (Afanas'ev and Stesmans, 2000), and MgO's barriers on GaN are 2.3 eV for holes and 0.1 for electrons, against a measured 1.2 and 2.8 (Supardan and colleagues, 2019)."], "quench_ps": 13.8, "partly_crystallised": true, "density_g_cm3": 5.868, "optical_permittivity_zz": 3.406, "gap_ev": {"r2scan": 4.261, "hse06": 5.287, "dielectric_dependent_pbe0": 6.42, "dielectric_dependent_pbe0_with_vibrations": 6.363}, "cations": {"Si": {"anions_around": 4.0, "median_bond_angstrom": 1.631}, "Sm": {"anions_around": 6.577, "median_bond_angstrom": 2.365}}, "largest_force_left_ev_angstrom": 0.019, "structure_from_learned_potential": {"lattice_angstrom": [[11.171, 0.0, 0.0], [0.0, 11.171, 0.0], [0.0, 0.0, 11.171]], "sites_fractional": [["O", 0.4006, 0.083, 0.7322], ["Sm", 0.8661, 0.4466, 0.637], ["O", 0.9352, 0.5381, 0.2035], ["O", 0.8565, 0.0412, 0.5398], ["Sm", 0.7884, 0.4032, 0.2897], ["Sm", 0.6768, 0.6452, 0.4927], ["O", 0.7436, 0.2689, 0.1457], ["Sm", 0.0053, 0.1704, 0.5464], ["O", 0.0421, 0.8068, 0.5242], ["O", 0.68, 0.5408, 0.6692], ["Si", 0.6108, 0.5366, 0.0481], ["O", 0.2682, 0.1535, 0.2095], ["O", 0.2977, 0.7461, 0.7054], ["O", 0.4765, 0.8489, 0.0587], ["O", 0.1419, 0.9301, 0.1482], ["Si", 0.0414, 0.4356, 0.1995], ["Si", 0.7613, 0.0749, 0.4355], ["Sm", 0.3291, 0.9914, 0.0829], ["O", 0.4141, 0.1994, 0.4056], ["Sm", 0.5611, 0.4096, 0.7601], ["O", 0.6923, 0.5315, 0.1683], ["O", 0.425, 0.3272, 0.1891], ["Sm", 0.5638, 0.2364, 0.055], ["Si", 0.1199, 0.434, 0.4634], ["O", 0.0688, 0.853, 0.7733], ["O", 0.7, 0.6084, 0.9581], ["O", 0.3221, 0.5236, 0.926], ["O", 0.2785, 0.3193, 0.792], ["O", 0.7656, 0.9811, 0.3253], ["Sm", 0.6113, 0.272, 0.4994], ["Sm", 0.9813, 0.6569, 0.3973], ["O", 0.8903, 0.2524, 0.9496], ["Si", 0.395, 0.2018, 0.259], ["O", 0.1336, 0.4307, 0.0911], ["O", 0.4625, 0.0842, 0.9676], ["O", 0.365, 0.5237, 0.7012], ["O", 0.3705, 0.575, 0.2978], ["O", 0.7118, 0.3102, 0.661], ["O", 0.5884, 0.8193, 0.3571], ["Sm", 0.1685, 0.9114, 0.3966], ["Sm", 0.3161, 0.4913, 0.1277], ["Si", 0.1325, 0.7826, 0.1448], ["Si", 0.4151, 0.6639, 0.6792], ["O", 0.7166, 0.8249, 0.156], ["O", 0.1184, 0.1064, 0.9742], ["O", 0.6265, 0.0709, 0.4913], ["Sm", 0.3728, 0.7305, 0.9358], ["O", 0.0196, 0.758, 0.0561], ["Sm", 0.4469, 0.7403, 0.228], ["Sm", 0.78, 0.1705, 0.7936], ["O", 0.3452, 0.8946, 0.2883], ["O", 0.1052, 0.7497, 0.2832], ["O", 0.075, 0.0775, 0.3817], ["O", 0.5742, 0.4161, 0.9758], ["O", 0.1321, 0.4988, 0.7833], ["O", 0.8077, 0.8221, 0.9274], ["O", 0.2567, 0.7131, 0.1057], ["Sm", 0.6508, 0.9266, 0.9927], ["Si", 0.5074, 0.0928, 0.8277], ["O", 0.3058, 0.9802, 0.5276], ["O", 0.2816, 0.8985, 0.9135], ["O", 0.9059, 0.072, 0.1093], ["Si", 0.2692, 0.4633, 0.8052], ["O", 0.4666, 0.3368, 0.6058], ["O", 0.1474, 0.1296, 0.6779], ["Sm", 0.999, 0.9413, 0.9441], ["O", 0.2436, 0.3688, 0.4955], ["Si", 0.7216, 0.8458, 0.2987], ["Sm", 0.4632, 0.9887, 0.4121], ["O", 0.4932, 0.1026, 0.2123], ["O", 0.8096, 0.7437, 0.3495], ["O", 0.7842, 0.2157, 0.4021], ["O", 0.4861, 0.6072, 0.0766], ["O", 0.1203, 0.4729, 0.3209], ["Sm", 0.8363, 0.6827, 0.0846], ["O", 0.5099, 0.6927, 0.7856], ["Sm", 0.9029, 0.8856, 0.6514], ["O", 0.7383, 0.7886, 0.6106], ["Sm", 0.2433, 0.9478, 0.7296], ["O", 0.8352, 0.5259, 0.4548], ["O", 0.5709, 0.2256, 0.8338], ["O", 0.9075, 0.63, 0.7195], ["O", 0.0045, 0.355, 0.4933], ["O", 0.1038, 0.5626, 0.5284], ["Sm", 0.7258, 0.696, 0.7816], ["Sm", 0.3157, 0.2121, 0.6072], ["Sm", 0.0732, 0.1328, 0.1901], ["Sm", 0.0948, 0.6705, 0.6961], ["O", 0.9408, 0.2732, 0.7122], ["Si", 0.8258, 0.1821, 0.0601], ["O", 0.6019, 0.445, 0.4087], ["O", 0.6132, 0.9957, 0.8072], ["O", 0.4692, 0.6558, 0.5452], ["O", 0.7135, 0.112, 0.9932], ["Sm", 0.4124, 0.4814, 0.4585], ["O", 0.9753, 0.3094, 0.224], ["Sm", 0.0827, 0.2449, 0.8467], ["O", 0.9029, 0.0251, 0.7934]]}, "structure_after_r2scan": {"lattice_angstrom": [[11.29, 0.117, 0.256], [0.117, 11.639, -0.196], [0.256, -0.196, 11.196]], "sites_fractional": [["O", 0.4079, 0.1018, 0.7273], ["Sm", 0.8839, 0.4484, 0.6339], ["O", 0.9527, 0.5394, 0.1882], ["O", 0.8437, 0.0416, 0.5902], ["Sm", 0.7923, 0.4234, 0.2636], ["Sm", 0.6724, 0.6343, 0.4838], ["O", 0.7401, 0.2625, 0.161], ["Sm", 0.0038, 0.1651, 0.5577], ["O", 0.0435, 0.7925, 0.5251], ["O", 0.6935, 0.5267, 0.6448], ["Si", 0.6078, 0.5327, 0.0267], ["O", 0.2553, 0.1554, 0.2361], ["O", 0.3174, 0.7612, 0.7033], ["O", 0.4843, 0.8707, 0.037], ["O", 0.1406, 0.9285, 0.1585], ["Si", 0.0541, 0.4359, 0.1916], ["Si", 0.7736, 0.0596, 0.4652], ["Sm", 0.3271, 0.0031, 0.0884], ["O", 0.4067, 0.1911, 0.4246], ["Sm", 0.5691, 0.415, 0.7592], ["O", 0.7007, 0.5493, 0.1338], ["O", 0.4015, 0.3337, 0.2363], ["Sm", 0.5525, 0.2386, 0.0747], ["Si", 0.1193, 0.4262, 0.4573], ["O", 0.0737, 0.8626, 0.7646], ["O", 0.6835, 0.5175, 0.9009], ["O", 0.3048, 0.5537, 0.9106], ["O", 0.2825, 0.3448, 0.7995], ["O", 0.7983, 0.9491, 0.373], ["Sm", 0.6312, 0.2737, 0.4913], ["Sm", 0.9859, 0.6499, 0.3954], ["O", 0.8871, 0.243, 0.9599], ["Si", 0.3779, 0.2041, 0.2829], ["O", 0.1509, 0.422, 0.0839], ["O", 0.4406, 0.1124, 0.9653], ["O", 0.3024, 0.5441, 0.68], ["O", 0.3978, 0.5906, 0.2689], ["O", 0.7198, 0.3058, 0.6584], ["O", 0.5956, 0.8238, 0.366], ["Sm", 0.1699, 0.9008, 0.3914], ["Sm", 0.3335, 0.502, 0.1058], ["Si", 0.1397, 0.7863, 0.1391], ["Si", 0.4009, 0.6489, 0.6629], ["O", 0.7204, 0.8503, 0.167], ["O", 0.1206, 0.1206, 0.9944], ["O", 0.6316, 0.073, 0.4921], ["Sm", 0.3756, 0.7476, 0.9174], ["O", 0.0315, 0.7677, 0.0486], ["Sm", 0.4734, 0.7564, 0.2071], ["Sm", 0.7789, 0.1626, 0.7946], ["O", 0.3564, 0.9012, 0.279], ["O", 0.1073, 0.7424, 0.2718], ["O", 0.0679, 0.0608, 0.3942], ["O", 0.5195, 0.4228, 0.0313], ["O", 0.1053, 0.4924, 0.7981], ["O", 0.7797, 0.7702, 0.9374], ["O", 0.2679, 0.7261, 0.0962], ["Sm", 0.6729, 0.9306, 0.9811], ["Si", 0.5034, 0.111, 0.8308], ["O", 0.3019, 0.9609, 0.5264], ["O", 0.2611, 0.9104, 0.9188], ["O", 0.896, 0.0708, 0.1147], ["Si", 0.2472, 0.4804, 0.8037], ["O", 0.4759, 0.3597, 0.5947], ["O", 0.152, 0.1418, 0.6942], ["Sm", 0.0301, 0.9515, 0.9531], ["O", 0.2466, 0.3728, 0.4822], ["Si", 0.7302, 0.8435, 0.3104], ["Sm", 0.4639, 0.9905, 0.4188], ["O", 0.4798, 0.1158, 0.2178], ["O", 0.8072, 0.7246, 0.3239], ["O", 0.8197, 0.1826, 0.4218], ["O", 0.511, 0.6387, 0.0346], ["O", 0.1211, 0.4729, 0.3183], ["Sm", 0.8477, 0.6929, 0.0985], ["O", 0.4996, 0.6411, 0.7638], ["Sm", 0.8939, 0.8688, 0.6696], ["O", 0.7305, 0.7726, 0.6091], ["Sm", 0.2491, 0.9626, 0.7243], ["O", 0.8428, 0.5175, 0.4416], ["O", 0.573, 0.235, 0.8399], ["O", 0.9095, 0.6417, 0.7142], ["O", 0.0146, 0.3394, 0.4863], ["O", 0.083, 0.5433, 0.5348], ["Sm", 0.7126, 0.6732, 0.7783], ["Sm", 0.3187, 0.2409, 0.6199], ["Sm", 0.0571, 0.1355, 0.211], ["Sm", 0.1032, 0.6718, 0.6948], ["O", 0.9428, 0.274, 0.7273], ["Si", 0.8185, 0.1764, 0.0667], ["O", 0.6168, 0.4341, 0.3803], ["O", 0.6055, 0.0116, 0.8104], ["O", 0.4602, 0.6329, 0.5295], ["O", 0.7052, 0.1203, 0.9998], ["Sm", 0.4182, 0.4664, 0.4126], ["O", 0.9801, 0.321, 0.2167], ["Sm", 0.0812, 0.2664, 0.8698], ["O", 0.8671, 0.9886, 0.8401]]}, "run_times": ["r²SCAN and HSE06 on the channel's crystal in our DFT code (8 atoms): 8 s on 16 vCPUs (Intel Xeon).", "melt, quench and vibrations of the glass with PET-MAD, 6 runs (98 atoms): 965 to 2,039 s each on 4 vCPUs (AMD EPYC, Intel Xeon).", "r²SCAN relaxation of the glass in our DFT code, 6 runs (98 atoms): 148 to 1,023 s each on 16 vCPUs (Intel Xeon).", "levels of the glass in our DFT code, once with HSE06 and twice with dielectric-dependent PBE0, 6 runs (98 atoms): 251 to 638 s each on 16 vCPUs (Intel Xeon).", "melt and quench of the insulator on the channel with PET-MAD, 10 runs (278 atoms): 823 to 2,029 s each on 16 vCPUs (AMD EPYC, Intel Xeon).", "r²SCAN relaxation of the stack in our DFT code, 10 runs (374 atoms): 211 to 710 s each on 16 vCPUs (Intel Xeon)."]}